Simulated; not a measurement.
{"formula": "Ba6SbB3S12", "space_group": "P2_1/c", "property": "relaxed structure and ground state", "method": {"name": "optB88-vdW", "program": "VASP 6.6.1", "in_general": "The crystal is relaxed with density functional theory in VASP, a plane-wave PAW code, using optB88-vdW, a nonlocal van der Waals functional, with spin. DFT starts from a learned potential's guess (PET-MAD or PET-OMat) where that lies near the starting structure, and from the starting structure too where the guess goes far. A few collinear magnetic orders are tried wherever a moment survives, and the relaxation keeps the starting symmetry unless such an order lowers it. All this is at 0 K, for perfectly ordered crystals, without zero-point energy, spin–orbit coupling or a Hubbard U. VASP gives the energies, forces and stresses, and our own optimiser moves the atoms and the cell, with the stress corrected for the finite cutoff."}, "structure": {"cell": {"a": 12.929, "b": 21.144, "c": 8.408, "beta": 101.64}, "sites": [["Ba", "4e", 0.0126, 0.1585, 0.3716], ["Ba", "4e", 0.109, 0.6319, 0.6592], ["Ba", "4e", 0.2641, 0.0824, 0.06], ["Ba", "4e", 0.2692, 0.0127, 0.5515], ["Ba", "4e", 0.3672, 0.6377, 0.4055], ["Ba", "4e", 0.4854, 0.6666, 0.9705], ["Sb", "4e", 0.2607, 0.2494, 0.237], ["B", "4e", 0.0568, 0.006, 0.7689], ["B", "4e", 0.2361, 0.7203, 0.0276], ["B", "4e", 0.4713, 0.5314, 0.7334], ["S", "4e", 0.0789, 0.019, 0.2401], ["S", "4e", 0.0928, 0.0855, 0.7103], ["S", "4e", 0.1106, 0.2047, 0.0344], ["S", "4e", 0.1335, 0.7374, 0.392], ["S", "4e", 0.1654, 0.5479, 0.3485], ["S", "4e", 0.2281, 0.6343, 0.0324], ["S", "4e", 0.2639, 0.153, 0.4181], ["S", "4e", 0.3361, 0.5565, 0.7316], ["S", "4e", 0.3466, 0.7404, 0.6601], ["S", "4e", 0.4093, 0.2061, 0.1226], ["S", "4e", 0.4343, 0.411, 0.3156], ["S", "4e", 0.4932, 0.5496, 0.2055]], "relaxed_in": "optB88-vdW", "starting_structure": "a measured one from the Crystallography Open Database", "before_relaxation": {"space_group": "P2_1/c", "cell": {"a": 12.925, "b": 21.139, "c": 8.419, "beta": 101.74}, "sites": [["Ba", "4e", 0.0126, 0.159, 0.3737], ["Ba", "4e", 0.1091, 0.6313, 0.6559], ["Ba", "4e", 0.2638, 0.0829, 0.0563], ["Ba", "4e", 0.2687, 0.0124, 0.5466], ["Ba", "4e", 0.3694, 0.6373, 0.403], ["Ba", "4e", 0.4865, 0.667, 0.9672], ["Sb", "4e", 0.2602, 0.2471, 0.2368], ["B", "4e", 0.0562, 0.0051, 0.7679], ["B", "4e", 0.2359, 0.7206, 0.0245], ["B", "4e", 0.4715, 0.5309, 0.734], ["S", "4e", 0.0785, 0.0196, 0.2357], ["S", "4e", 0.0914, 0.0843, 0.7092], ["S", "4e", 0.1116, 0.2049, 0.0375], ["S", "4e", 0.1332, 0.7378, 0.3924], ["S", "4e", 0.1647, 0.5492, 0.3426], ["S", "4e", 0.2311, 0.6351, 0.0287], ["S", "4e", 0.2633, 0.1532, 0.4149], ["S", "4e", 0.3364, 0.5559, 0.7263], ["S", "4e", 0.3461, 0.7396, 0.6566], ["S", "4e", 0.4083, 0.2063, 0.1268], ["S", "4e", 0.4335, 0.4127, 0.3144], ["S", "4e", 0.4939, 0.5497, 0.2012]]}}, "values": {"volume_Å3_per_atom": 25.58, "density_g_per_cm3": 4.02, "formation_energy_eV_per_atom": -1.569, "band_gap_eV": 2.55, "least_direct_gap_eV": 2.55, "magnetic_order": "none"}, "measured": ["The calculation began from the structure of COD 4342932 (Li et al., Inorganic Chemistry, 2015, doi:10.1021/acs.inorgchem.5b00189)."], "notes_on_the_results": {"notes": ["Relaxed Ba₆SbB₃S₁₂: space group P2_1/c, 88 atoms in the primitive cell, 25.58 Å³ per atom, 4.02 g/cm³", "Neighbours: Ba1 has 9 S at 3.09 to 3.73 Å. Ba2 has 9 S (8 at 3.18 to 3.37 and 1 at 3.83 Å) [1 more S at 4.42 Å]. Ba3 and Ba6 have 9 S at 3.16 to 3.54 Å. Ba4 has 8 S at 3.15 to 3.32 Å. Ba5 has 9 S at 3.10 to 3.67 Å. Sb has 3 S (1 at 2.49, 1 at 2.50 and 1 at 2.54 Å) [SbS₃ trigonal pyramid]. B1, B2 and B3 have 3 S at 1.80 to 1.84 Å. S1, S2, S11 and S12 have 1 B at 1.82 to 1.84 Å and 4 Ba at 3.16 to 3.42 Å. S3, S7 and S10 have 1 Sb at 2.49 to 2.54 Å and 4 Ba at 3.17 to 3.52 Å. S4, S5, S6 and S8 have 1 B at 1.80 to 1.83 Å and 5 Ba at 3.09 to 3.73 Å. S9 has 1 B at 1.83 Å and 5 Ba (4 at 3.10 to 3.28 and 1 at 3.83 Å). The shortest Ba–B distance is 3.47 Å and Ba–Sb 3.84 Å.", "Formation energy: −1.569 eV per atom, from bcc Ba (space group Im-3m), rhombohedral Sb (space group R-3m), α-rhombohedral B (space group R-3m) and orthorhombic S₈ (space group Fddd).", "Magnetism: no moments survive from a start with parallel spins.", "Band gap (optB88-vdW): 2.55 eV, direct, at a point near k = (0.15, 0.01, −0.15). The valence bands are as high at a point near k = (0.22, 0, −0.33), to within 0.01 eV. Here k is in the reciprocal axes of the conventional cell."]}, "run_times": {"this_calculation": ["The learned potential PET-MAD, first guess at the structure, which DFT may not use (88 atoms): 20 s on 4 vCPUs (AMD EPYC).", "VASP, optB88-vdW single point, 2 runs (88 atoms): 20 min (4 k-points, spin-polarised, light settings) and 49 min (12 k-points) on 32 vCPUs (Intel Xeon).", "The learned potential PET-OMat, finite-difference Hessian to precondition DFT's relaxation (88 atoms): 52 s on 4 vCPUs (AMD EPYC).", "VASP, optB88-vdW relaxation (88 atoms, 4 k-points, 5 steps): 67 min on 32 vCPUs (Intel Xeon).", "VASP, optB88-vdW single point with band energies (88 atoms, 6 k-points, bands at 111 k-points): 8.4 h on 32 vCPUs (AMD EPYC).", "Together these used 342 vCPU-hours."]}}